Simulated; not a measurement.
{"formula": "Ta6Zn7", "space_group": "R-3m", "property": "shifts of the vibrations at Γ with pressure", "method": {"name": "harmonic modes at Γ, from force constants by perturbation theory in r²SCAN, in cells with 2% less and more volume, with the shape and atoms relaxed", "program": "The DFT code, with our own scripts for the modes and their slopes", "known_error": "In our only test on a metal, Sb, the slope was nearly twice the measured one, while in 14 insulators without moments, half of 62 measured slopes, all under 10 cm⁻¹ per GPa, were met within 0.4."}, "notes": ["A Grüneisen parameter is −d ln ν/d ln V, and a slope is that times the frequency over the bulk modulus, both at zero pressure and 0 K.", "In our tests, two codes' Grüneisen parameters differed by up to 0.15 for lines above 170 cm⁻¹, and mostly by up to 0.4 for those from 90 to 150, and none under 90 was compared. For a line near 90 cm⁻¹ that pressure softens fast, they were −5.9 and −4.4.", "In our tests on 20 non-magnetic metals in r²SCAN, 1.5 times the k-points along each axis changed the highest line's Grüneisen parameter by 3% or less in 18, and by 10 and 14% in the other two.", "The k-points can move a metal's low modes far: in our tests a denser mesh raised one by half in one metal, and made a large imaginary one real in another.", "The values leave out spin–orbit coupling."], "caution": "Some of these results are doubtful; see the notes after them.", "values": {"highest_mode_slope_cm-1_per_GPa": 2.9, "highest_mode_gruneisen_parameter": 1.69, "least_gruneisen_parameter_of_modes_from_50_cm-1": 1.4, "modes": [{"frequency_cm-1": 80, "symmetry": "Eg", "allowed_in": "Raman", "gruneisen_parameter": 2.1, "slope_cm-1_per_GPa": 0.9, "kinetic_energy_and_motion": "Ta 70%, Zn 30%"}, {"frequency_cm-1": 90, "symmetry": "Eu", "allowed_in": "infrared", "gruneisen_parameter": 1.4, "slope_cm-1_per_GPa": 0.7, "kinetic_energy_and_motion": "Ta 85%, Zn 15%"}, {"frequency_cm-1": 117, "symmetry": "Eu", "allowed_in": "infrared", "gruneisen_parameter": 2.3, "slope_cm-1_per_GPa": 1.5, "kinetic_energy_and_motion": "Ta 89%"}, {"frequency_cm-1": 118, "symmetry": "A2u", "allowed_in": "infrared", "gruneisen_parameter": 1.6, "slope_cm-1_per_GPa": 1.1, "kinetic_energy_and_motion": "Ta 95%"}, {"frequency_cm-1": 133, "symmetry": "A1g", "allowed_in": "Raman", "gruneisen_parameter": 1.6, "slope_cm-1_per_GPa": 1.2, "kinetic_energy_and_motion": "Ta 100%"}, {"frequency_cm-1": 134, "symmetry": "Eu", "allowed_in": "infrared", "gruneisen_parameter": 2.0, "slope_cm-1_per_GPa": 1.5, "kinetic_energy_and_motion": "Zn 82%, Ta 18%"}, {"frequency_cm-1": 134, "symmetry": "A2u", "allowed_in": "infrared", "gruneisen_parameter": 2.1, "slope_cm-1_per_GPa": 1.6, "kinetic_energy_and_motion": "Ta 99%"}, {"frequency_cm-1": 135, "symmetry": "Eg", "allowed_in": "Raman", "gruneisen_parameter": 2.1, "slope_cm-1_per_GPa": 1.6, "kinetic_energy_and_motion": "Ta 82%, Zn 18%"}, {"frequency_cm-1": 141, "symmetry": "A1u", "allowed_in": "neither Raman nor infrared", "gruneisen_parameter": 1.8, "slope_cm-1_per_GPa": 1.4, "kinetic_energy_and_motion": "Zn 100%"}, {"frequency_cm-1": 143, "symmetry": "A2g", "allowed_in": "neither Raman nor infrared", "gruneisen_parameter": 1.8, "slope_cm-1_per_GPa": 1.4, "kinetic_energy_and_motion": "Zn 100%"}, {"frequency_cm-1": 144, "symmetry": "Eg", "allowed_in": "Raman", "gruneisen_parameter": 1.9, "slope_cm-1_per_GPa": 1.6, "kinetic_energy_and_motion": "Ta 66%, Zn 34%"}, {"frequency_cm-1": 145, "symmetry": "A1g", "allowed_in": "Raman", "gruneisen_parameter": 1.4, "slope_cm-1_per_GPa": 1.1, "kinetic_energy_and_motion": "Ta 88%"}, {"frequency_cm-1": 155, "symmetry": "Eu", "allowed_in": "infrared", "gruneisen_parameter": 1.6, "slope_cm-1_per_GPa": 1.4, "kinetic_energy_and_motion": "Zn 72%, Ta 28%"}, {"frequency_cm-1": 155, "symmetry": "Eg", "allowed_in": "Raman", "gruneisen_parameter": 1.6, "slope_cm-1_per_GPa": 1.4, "kinetic_energy_and_motion": "Zn 58%, Ta 42%"}, {"frequency_cm-1": 159, "symmetry": "A2u", "allowed_in": "infrared", "gruneisen_parameter": 2.0, "slope_cm-1_per_GPa": 1.8, "kinetic_energy_and_motion": "Zn 69%, Ta 31%"}, {"frequency_cm-1": 172, "symmetry": "Eg", "allowed_in": "Raman", "gruneisen_parameter": 2.02, "slope_cm-1_per_GPa": 1.9, "kinetic_energy_and_motion": "Zn 66%, Ta 34%"}, {"frequency_cm-1": 183, "symmetry": "A1g", "allowed_in": "Raman", "gruneisen_parameter": 1.88, "slope_cm-1_per_GPa": 1.9, "kinetic_energy_and_motion": "Zn 85%, Ta 15%"}, {"frequency_cm-1": 196, "symmetry": "Eu", "allowed_in": "infrared", "gruneisen_parameter": 1.98, "slope_cm-1_per_GPa": 2.2, "kinetic_energy_and_motion": "Zn 96%"}, {"frequency_cm-1": 219, "symmetry": "A1g", "allowed_in": "Raman", "gruneisen_parameter": 1.58, "slope_cm-1_per_GPa": 1.9, "kinetic_energy_and_motion": "Ta 97%"}, {"frequency_cm-1": 238, "symmetry": "A2u", "allowed_in": "infrared", "gruneisen_parameter": 1.86, "slope_cm-1_per_GPa": 2.5, "kinetic_energy_and_motion": "Zn 96%"}, {"frequency_cm-1": 240, "symmetry": "Eg", "allowed_in": "Raman", "gruneisen_parameter": 1.75, "slope_cm-1_per_GPa": 2.4, "kinetic_energy_and_motion": "Zn 94%"}, {"frequency_cm-1": 241, "symmetry": "Eu", "allowed_in": "infrared", "gruneisen_parameter": 1.77, "slope_cm-1_per_GPa": 2.4, "kinetic_energy_and_motion": "Zn 95%"}, {"frequency_cm-1": 297, "symmetry": "A1g", "allowed_in": "Raman", "gruneisen_parameter": 1.68, "slope_cm-1_per_GPa": 2.8, "kinetic_energy_and_motion": "Zn 99%"}, {"frequency_cm-1": 308, "symmetry": "A2u", "allowed_in": "infrared", "gruneisen_parameter": 1.69, "slope_cm-1_per_GPa": 2.9, "kinetic_energy_and_motion": "Zn 100%"}], "bulk_modulus_GPa": 179, "percent_change_of_axes_for_1_percent_of_volume": {"a": 0.33, "c": 0.34}}, "structure": {"cell": {"a": 5.016, "c": 27.309}, "sites": [["Ta", "6c", 0, 0, 0.1648], ["Ta", "6c", 0, 0, 0.3506], ["Ta", "6c", 0, 0, 0.4544], ["Zn", "3a", 0, 0, 0], ["Zn", "18h", 0.1641, 0.8359, 0.7419]], "relaxed_in": "r²SCAN", "starting_structure": "a calculated one from the Materials Project"}, "ground_state": {"method": "r²SCAN", "program": "dft", "energy_above_hull_meV_per_atom": 0, "magnetic_order": "none"}, "notes_on_the_results": {"notes": ["If it's really a metal, free electrons largely hide the infrared lines.", "A separate calculation of its harmonic spectrum, by frozen waves, found no imaginary mode at its own wavevectors."]}, "run_times": {"this_property": ["r²SCAN relaxation in a fixed cell, 5 runs (13 atoms, 500 k-points): from 10 s (1 step) to 19 s (4 steps) on 16 vCPUs (Intel Xeon), summing to 76 s.", "r²SCAN DFPT Γ-point phonons with their ground state, 3 runs (13 atoms, 500 k-points): 33 to 40 min each on 16 vCPUs (Intel Xeon), summing to 1.8 h.", "Together these used 30 vCPU-hours."]}}